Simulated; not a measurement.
{"fragment": "SiF3", "formula": "SiF3", "covered_by": "Cl*, 6 in the cell, or 3.9 a nm²", "face": "TaSi₂(10-12)", "about": "Part of a network of reactions for the thermal atomic layer deposition of TaSi2 on itself. The slab was cut from the crystal at rev-vdW-DF2's lattice (a = 4.800, c = 6.586 Å), and is 7.6 Å thick, with its lowest 52% of atoms held and Si outermost. In rev-vdW-DF2 it had the lowest surface energy of 24 endings of 6 low-index faces that aren't polar, each in its smallest cell, at chemical potentials midway between those of the film's equilibria with its two neighbouring solids. In rev-vdW-DF2's tests of this slab with Cl, CO and an adatom, a finer k-mesh than the energies' moved an energy of adsorption by up to 0.009 eV (0.6%), a wider cell (where the site was the same) by 0.01 eV (0.7%), and more held layers by 0.06 eV (3.8%), where the percentages are of those energies' mean size.", "method": "Plane-wave PAW DFT in our DFT code. rev-vdW-DF2 made the structures and vibrations, from starts that learned potentials proposed, and r²SCAN+rVV10, optB88-vdW and RPBE are single points on those structures. optB88-vdW is close kin to rev-vdW-DF2, so their agreement shows little. RPBE has no dispersion, so it binds large fragments too weakly, to the slab and to each other. A star marks what is adsorbed. Energies are electronic, with no zero-point energy unless they say so. PET-MAD ran with D3 dispersion. The slab is Ta27Si60, with its lowest 45 atoms held, in a cell of 1.53 nm² by 22.5 Å, with a dipole correction. Its k-mesh is 2×2 shifted for structures and 3×3 shifted for energies, which are extrapolated from a Gaussian smearing of 0.2 eV. Each energy had a search for lower electronic states. rev-vdW-DF2's also tested for a magnet, and the other methods have spin only where it found one. In a bond or a structure the slab's atoms are marked (s) and the layer's (l), and z is from the slab's highest atom under the layer alone. Atoms count as bonded within 1.22 times the sum of their covalent radii plus 0.1 Å, and hollows of different stacking aren't told apart. Wavenumbers are with the slab held still, so by the reduced mass the stretch of a bond to one of its atoms is too low, by up to about half where that atom is much the lighter. The layer is held still too, so the stretch of a heavy atom's bond to one of its light atoms can be several times too low. The layer's copies are spectators, and whatever the equation names is added to them. Every structure has that same count, which stay whole on the slab but are arranged anew, and its energy is taken against the layer alone, as its own search arranged it, which needn't be the lowest way. What is added can squeeze the spectators into the rest of a small cell, which can cost more than on a wide face at this coverage. Only a metal atom that is added, bare or in a complex, may bond to spectators, and not if one of its ligands is their like. Any other bond to one counts as another species, and so as another step. Whether such a layer would form, or last at a process's temperature, isn't tested here.", "the_layer_alone_in_rev-vdW-DF2": {"copies_by_their_bonds": {"Cl to 1 Si and 1 Ta": 5, "Cl to 1 Si": 1}}, "known_errors": ["Against 9 binding energies of H, O and small molecules on Ru, Rh and Ir, derived from measurements, the mean absolute error was 0.33 eV (29% of the mean size) in rev-vdW-DF2, 0.49 (43%) in r²SCAN+rVV10, 0.33 (29%) in optB88-vdW and 0.29 (25%) in RPBE. In rev-vdW-DF2, all of them were too strong. RPBE's error is mostly that of NH₃ and two alkanes, which it binds too weakly or not at all. In rev-vdW-DF2, 7 differences between them of over 0.2 eV (0.61 on average) were 25% off, and 100% had the right sign. So rev-vdW-DF2 missed our pass mark (0.2 eV and 25%, with differences under 50% off and 85% right in sign). Trends between faces are barely tested. No measured case had a halogen, a precursor or a large ligand, or was on Mo or a compound.", "That check is of clean faces. Among spectators only two values were checked, water's binding among O on Ru and CO's barrier to burning among O on Rh (with 0.44 of a layer, against the measured 0.5), and the mean absolute error was 0.18 eV (20% of the mean size) in rev-vdW-DF2, 0.33 (37%) in r²SCAN+rVV10, 0.18 (21%) in optB88-vdW and 0.27 (30%) in RPBE. These are too few for a pass.", "A lower arrangement may exist. A fragment that is no step's reactant has seldom had such a start.", "Of 161 random states and tops on covered faces, a search twice as long from another seed found one lower by over 0.1 eV for 29 (18%), by 1.12 eV at most, and only a higher one for 25. It found one for 1 of the 2 that had none.", "In 14 random cases with no spin in the narrower cells, VASP's r²SCAN+rVV10 gave the saddles' heights over their two ends within 0.008 eV of this program's on average (1.0% of their mean size), and 0.04 eV at worst."], "search": "The learned potential PET-MAD relaxed 62 starts, and then 32 changes to the lowest. Some were set aside, as a spectator rose out of contact with the slab (6 starts); it broke up (2 starts). Another learned potential relaxed the lowest again. DFT relaxed 5 of the proposed structures.", "reaction": "3 HF(g) + SiH4(g) → SiF3* + 3.5 H2(g)", "its_energy_eV": {"covered": {"rev-vdW-DF2": -4.38, "r²SCAN+rVV10": -4.72, "optB88-vdW": -4.58, "RPBE": -3.47, "range": "1.25 eV, 29% of their mean size (0.34 eV without RPBE)", "signs": "agree"}, "clean": {"rev-vdW-DF2": -4.45, "r²SCAN+rVV10": -4.72, "optB88-vdW": -4.62, "RPBE": -3.61}}, "rise_from_the_clean_face_eV": {"rev-vdW-DF2": 0.08, "r²SCAN+rVV10": 0.0, "optB88-vdW": 0.04, "RPBE": 0.14, "range": "0.14 eV, of values near zero (0.08 eV without RPBE)", "signs": "too near zero to tell"}, "in_rev-vdW-DF2": {"bonded": "Si to 1 Si", "bonded_on_the_clean_face": "Si to 1 Ta", "bonds_to_the_slab_Å": {"Si2–Si(s)": [2.34]}, "own_bonds_Å": {"F1–Si2": 1.61, "Si2–F3": 1.6, "Si2–F4": 1.6}, "bader_charge_e": -0.35, "bader_charges_e": {"F1": -0.86, "Si2": 2.22, "F3": -0.85, "F4": -0.86}, "work_function_eV": {"the_layer_alone": 4.86, "with_it": 5.08}, "wavenumbers_cm-1": "34 36 53 142 147 162 293 296 425 775 871 887", "to_the_nearest_spectators_Å": ["F3–Cl(l) 3.38", "Si2–Cl(l) 3.69", "F1–Cl(l) 3.94"], "structure_Å": "F1 0.00 0.00 2.10; Si2 0.29 1.53 1.73; F3 1.43 2.02 2.74; F4 -1.04 2.32 2.16; Si(s) 0.91 1.90 -0.50; Cl(l) 3.28 4.27 1.02; Cl(l) 3.46 -0.33 1.40; Cl(l) 0.19 -3.87 1.41"}, "run_times": ["a search for a fragment's layers with the learned potential PET-MAD (108 atoms): 3,490 s on 16 vCPUs (AMD EPYC).", "anneals by molecular dynamics, and relaxations with a learned potential, and not DFT (93 atoms): 121 s on one shared H100.", "relaxations with a learned potential, and not DFT, 2 runs (93 to 97 atoms): 1 s each on one shared H100.", "rev-vdW-DF2 relaxation of a slab in our DFT code, 9 runs (93 to 97 atoms): 102 to 350 s each on 16 vCPUs (AMD EPYC, Intel Xeon).", "rev-vdW-DF2 single point on a slab in our DFT code, with a search for lower electronic states, 5 runs (93 to 97 atoms): 31 to 438 s each on 16 vCPUs (AMD EPYC).", "a search for a fragment's poses with the learned potential PET-MAD (91 atoms): 501 s on 16 vCPUs (AMD EPYC).", "a search for a fragment's poses among spectators with the learned potential PET-MAD (97 atoms): 373 s on 16 vCPUs (Intel Xeon).", "r²SCAN+rVV10 single point on a slab in our DFT code, with a search for lower electronic states, 2 runs (93 to 97 atoms): 167 to 356 s each on 16 vCPUs (AMD EPYC, Intel Xeon).", "optB88-vdW single point on a slab in our DFT code, with a search for lower electronic states, 2 runs (93 to 97 atoms): 135 to 236 s each on 16 vCPUs (AMD EPYC, Intel Xeon).", "RPBE single point on a slab in our DFT code, with a search for lower electronic states, 2 runs (93 to 97 atoms): 93 to 113 s each on 16 vCPUs (AMD EPYC, Intel Xeon).", "rev-vdW-DF2 force constants of an adsorbate by finite differences in our DFT code (97 atoms): 453 s on 16 vCPUs (AMD EPYC)."]}